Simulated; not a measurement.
{"formula": "MgMnV(PO4)2F2", "space_group": "P-1", "property": "surface energy and work function", "of": {"face": "(0 1 -1)", "terminations": ["F, with O at 0.29 Å, Mg at 0.47 Å and F at 0.94 Å beneath it as cut", "O, with P at 1.42 Å beneath it as cut"]}, "method": {"name": "r²SCAN on a slab", "program": "dft", "known_error": "In our r²SCAN tests on four faces of Fe and Ni, work functions were 0.25 to 1.0 eV too low, and Fe's mean surface energy matched measurement; other magnets' are untested."}, "notes": ["The slab was started in the crystal's magnetic order, and no other was tried at the face.", "The surface stress is rough: in our test on one face of a metal, it went from 0.8 to 1.9 N/m with the mesh and the thickness.", "The moments are sizes, for each element's outermost atoms, however deep those lie. Each is within a sphere whose radius is about 0.4 of its atom's shortest bond, so a change in that bond at the face changes the value by that alone.", "The cut isn't flat, but goes round some atoms.", "The cut breaks 3.9 Mg–O (2.03 to 2.05 Å), 3.9 V–O (1.97 Å), 1.9 Mn–F (2.18 Å) and 1.9 V–F (1.99 Å) bonds per nm², for the two new faces together.", "The slab's two sides differ, so its energy and stress are their means, and any pair of numbers is in the order of the terminations.", "In r²SCAN+U (U = 1.7 eV on Mn and 1 eV on V) the crystal has a gap of 0.45 eV. Here it's relaxed and cut without the U, which our slabs keep only for closed shells, or for magnets with a clear gap. The slab's d or f electrons may still have settled in other orbitals than the crystal's, which isn't checked directly.", "The slab's atoms weren't shaken in DFT, so any distortion that orders the orbitals at the face may have been missed. In our tests with a U on six faces whose ions have a choice of orbitals, shaking lowered two surface energies, by 12 and 23%.", "The slab is bare and stoichiometric. A learned potential (PET-OMat) chose its cut and starting positions, from which r²SCAN relaxed it, with its middle held. A reconstruction may have been missed, and no other thickness was tried.", "The remaining notes are on the crystal's structure and ground state.", "Without a U, r²SCAN can turn an insulating oxide or halide with moments into a metal.", "r²SCAN can give a metal moments that are too large, or that the real one lacks, and can choose the wrong order."], "caution": "Some of these results are doubtful; see the notes after them.", "structure": {"cell": {"a": 5.114, "b": 5.394, "c": 7.205, "alpha": 70.27, "beta": 71.11, "gamma": 90.31}, "sites": [["Mg", "1a", 0, 0, 0], ["Mn", "1c", 0, 0.5, 0], ["V", "1f", 0.5, 0, 0.5], ["P", "2i", 0.3901, 0.6138, 0.2505], ["O", "2i", 0.1875, 0.6837, 0.126], ["O", "2i", 0.306, 0.3023, 0.9109], ["O", "2i", 0.3411, 0.3176, 0.3714], ["O", "2i", 0.3439, 0.7868, 0.385], ["F", "2i", 0.1546, 0.8904, 0.7527]], "relaxed_in": "r²SCAN", "starting_structure": "a calculated one from the Materials Project", "slab": {"atoms": 60, "thickness_A": 13.6, "surface_cell": {"a": 5.11, "b": 10.36, "gamma": 102.9}}}, "values": {"mean_surface_energy_J_per_m2": 0.86, "work_function_eV": [5.98, 6.8], "mean_tensile_surface_stress_averaged_over_directions_N_per_m": 1.4, "outer_atoms_move_out_from_slab_middle_A": [{"F": 0.4}, {"O": 0.08}], "moment_within_spheres_of_topmost_atoms_μB": [{"V": 0.95, "Mn": 4.06}, {"V": 1.42, "Mn": 3.23}], "their_moment_within_spheres_in_the_crystal_μB": [{"V": 1.32, "Mn": 3.59}, {"V": 1.32, "Mn": 3.59}]}, "ground_state": {"method": "r²SCAN", "program": "dft", "energy_above_hull_meV_per_atom": 44, "magnetic_order": "antiferromagnetic", "kind_of_order_is_decided_in_this_method": false}, "notes_on_the_results": {"notes": ["Relaxing moves Mn atoms by up to 1.2 Å, so the values are of a face that has rearranged, and may no longer end as it was cut.", "Another cut of this face gives 0.77 J/m², as the mean of its two sides.", "The remaining notes are on the crystal's structure and ground state.", "Learned potentials relaxed some other structures of this formula and put them higher, and DFT didn't calculate them, so one may still be lower.", "The magnetic order is undecided, since the lowest states are too close to rank with confidence.", "The ground state's Fermi level lies about 0.4 eV above a gap of about 1.0 eV, with 4 electrons between them for every 30 atoms, and about 0.4 eV below a gap of about 0.5 eV, with 2 holes between them for every 30 atoms."]}, "run_times": {"this_property": ["The learned potential PET-OMat, first guess at the structure, which DFT may not use (30 atoms): 10 s on 4 vCPUs (AMD EPYC).", "The learned potential PET-OMat, screening and relaxations of candidate slabs, 4 runs: from 2.2 min (at most 96 atoms, 1 face) to 11 min (at most 190 atoms, 8 faces) on 16 vCPUs, summing to 28 min.", "r²SCAN relaxation in a fixed cell, 6 runs (spin-polarised, cell with vacuum): from 4.0 min (60 atoms, 32 k-points, 11 steps) to 12 min (90 atoms, 24 k-points, 11 steps) on 16 vCPUs, summing to 41 min.", "r²SCAN single point, 9 runs (spin-polarised): from 3.4 min (30 atoms, 660 k-points) to 14 min (60 atoms, 66 k-points, cell with vacuum) on 16 vCPUs, summing to 66 min.", "Together these used 36 vCPU-hours.", "These runs were for 6 cuts of its faces together."]}}